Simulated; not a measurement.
{"formula": "Pb4Po3I2", "space_group": "C2/m", "property": "relaxed structure and formation energy", "method": {"name": "r²SCAN+rVV10", "program": "dft", "known_error": "On compounds with a large volume per atom in our tests, it missed measured formation enthalpies by 0.06 eV per atom and volumes by 1.7% on average."}, "notes": ["A learned potential took the relaxation's first steps, and DFT finished it. No distortion of lower symmetry was looked for, except any that an order of spins or orbitals brings, so the crystal may be unstable against one.", "The hull is built from a list of measured and predicted phases of these elements, in the same method. Most of those were relaxed by a learned potential and then loosely by DFT, which in a few left the potential's cell as it was.", "Without spin–orbit coupling, which lowers free atoms of Tl, Pb, Bi and Po, the cohesive energy is too high.", "The density takes Po's mass number as 209.", "A label such as Pb1 counts that element's sites, in the structure's order.", "Our list of phases has no other structure of this formula, so none was compared.", "Nearly all the compounds of Po from which the hull is built are copies of like elements' compounds, so a missing competing phase is likelier than usual.", "Polonium has no stable isotope, so this crystal is radioactive.", "Without spin–orbit coupling, the gap in r²SCAN+rVV10 of a compound of Pb, Bi or Po can be far wider than the real one, as it is in PbTe and Bi₂Te₃.", "With spin–orbit coupling a gap in r²SCAN+rVV10 is usually too narrow, so it needn't be nearer the real one than the gap without."], "structure": {"cell": {"a": 15.367, "b": 4.652, "c": 11.282, "beta": 119.57}, "sites": [["Pb", "4i", 0.2, 0, 0.2969], ["Pb", "4i", 0.3824, 0, 0.0761], ["Po", "2a", 0, 0, 0], ["Po", "4i", 0.1893, 0, 0.7821], ["I", "4i", 0.4019, 0, 0.5978]], "relaxed_in": "r²SCAN+rVV10", "before_relaxation": {"source": "a guess, made by putting other elements into another crystal's structure, with its cell estimated from like compounds, by learned potentials and a fit to DFT's volumes", "space_group": "C2/m", "cell": {"a": 15.724, "b": 4.713, "c": 11.536, "beta": 119.45}, "sites": [["Pb", "4i", 0.2031, 0, 0.2984], ["Pb", "4i", 0.3927, 0, 0.087], ["Po", "2a", 0, 0, 0], ["Po", "4i", 0.2052, 0, 0.8035], ["I", "4i", 0.3972, 0, 0.5939]]}}, "values": {"formation_energy_eV_per_atom": -0.446, "energy_above_hull_meV_per_atom": 21, "cohesive_energy_eV_per_atom": 2.96, "band_gap_eV": 0.94, "gap_is_direct": false, "least_direct_gap_eV": 1.03, "density_g_per_cm3": 8.09, "volume_Å3_per_atom": 38.97, "magnetic_order": "none", "formation_energy_with_spin_orbit_eV_per_atom": -0.337, "band_gap_with_spin_orbit_eV": 0.0, "states_at_fermi_level_with_spin_orbit_per_eV_per_atom": null, "dimensions_of_bonding": 3, "is_polar": false, "nearest_neighbours_Å": {"Pb–Po": 3.18, "Pb–I": 3.28}, "neighbours": {"Pb1": "3 Po (1 at 3.24 and 2 at 3.26 Å) and 3 I (1 at 3.28 and 2 at 3.33 Å)", "Pb2": "5 Po (1 at 3.18 and 4 at 3.31 Å) and 1 I at 3.53 Å", "Po1": "6 Pb (2 at 3.24 and 4 at 3.31 Å) [octahedron, angles 85 to 95°]", "Po2": "5 Pb (1 at 3.18, 2 at 3.26 and 2 at 3.31 Å)", "I": "4 Pb (1 at 3.28, 2 at 3.33 and 1 at 3.53 Å)"}, "lowest_mixture_of_other_formulas": [{"formula": "PbPo", "space_group": "Fm-3m", "share_of_atoms": 0.667, "formation_energy_eV_per_atom": -0.334}, {"formula": "PbI2", "space_group": "P6_3mc", "share_of_atoms": 0.333, "formation_energy_eV_per_atom": -0.732, "structure_is_from": "the Materials Project"}], "energy_above_that_mixture_meV_per_atom": 21}, "notes_on_the_results": {"notes": ["The values with spin–orbit coupling rest on a further run, with no atom moved. All the others leave it out. In our tests on four compounds of Pb, formation energies lay 0.12 eV per atom below measured enthalpies on average without the coupling, and 0.03 below with it. Its states at the Fermi level have no value with spin–orbit coupling, since the mesh of k-points doesn't resolve so few.", "Through its 3 I, Pb1 shares edges with 2 Pb, and corners with 5 Pb (Pb–I–Pb 89 to 179°). Through its 1 I, Pb2 shares corners with 3 Pb (Pb–I–Pb 90 to 179°). That count leaves out Po.", "The formation energy is relative to fcc Pb, simple cubic Po and solid I₂.", "No moments survive from a start with parallel spins.", "The band gap is indirect, from the zone-boundary point k = (1, 0, 0) to the zone-boundary point k = (0, 0, 0.5). The least direct gap lies at a point near k = (0.96, 0, −0.3). Here k is in the reciprocal axes of the conventional cell.", "With spin–orbit coupling it has no gap, as the valence and conduction bands overlap by at least 0.04 eV."]}, "run_times": {"relaxation_and_ground_state": ["The learned potential PET-MAD, first guess at the structure, which DFT may not use (9 atoms): 9 s on 4 vCPUs (AMD EPYC).", "r²SCAN+rVV10 single point, 2 runs (9 atoms): 36 s (24 k-points) and 83 s (30 k-points, spin-polarised) on 4 vCPUs (Intel Xeon).", "r²SCAN+rVV10 relaxation, 2 runs (9 atoms): 83 s (108 k-points, 4 steps) and 3.1 min (30 k-points, 17 steps) on 16 vCPUs (Intel Xeon).", "r²SCAN+rVV10 single point with band energies (9 atoms, 30 k-points, bands at 63 k-points): 16 s on 16 vCPUs (Intel Xeon).", "r²SCAN+rVV10 single point with band energies, 3 runs (9 atoms, 30 k-points): from 39 s to 45 s (both of those: bands at 10 k-points) on 4 vCPUs (Intel Xeon), summing to 2.1 min.", "r²SCAN+rVV10+SOC single point with band energies (9 atoms, 24 k-points, bands at 12 k-points): 46 s on 16 vCPUs (AMD EPYC).", "r²SCAN+rVV10+SOC single point with density of states (9 atoms, 81 k-points, 648-point k-mesh for the density of states): 9.3 min on 16 vCPUs (Intel Xeon).", "Together these used 4.3 vCPU-hours."]}}